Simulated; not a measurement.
{"formula": "BaAl4Se7", "space_group": "Pc", "property": "the gap in a hybrid that is tuned to an exact condition in this crystal", "method": {"name": "an optimally tuned hybrid, starting from the crystal as relaxed in r²SCAN+rVV10", "program": "Our DFT code; Quantum ESPRESSO 7.5 and the patched development version 8.0dev_s227 for the tuning; Wannier90 4.0.3", "run_in": "an optimally tuned hybrid with spin–orbit coupling", "in_general": "It is a PBE-based variant of Wing et al.'s hybrid (arXiv:2012.03278). Exact exchange has a share 1/ε∞ at long range. At short range it is tuned until removing an electron from a valence Wannier function costs its level's depth. Elements beyond Ni bring spin–orbit coupling. On 16 simple solids' measured cells, ours missed measured gaps by 0.13 eV on average, 0.4 at worst, allowing for omitted zero-point motion. Quantum ESPRESSO gives the energies, Wannier90 the function, pydefect the images' term and our DFT code the bands. Our own scripts find the share and the function's level and spread, and take spin–orbit coupling and off-mesh edges from a simpler hybrid.", "caveats": ["With r²SCAN's permittivity in place of a hybrid's, this version's gaps lay 0.1 eV under the published method's on average in 16 solids, and 0.3 eV under at most."]}, "notes": ["The crystal as relaxed in r²SCAN+rVV10 was calculated, with no atom moved, in a hybrid based on PBE whose share of exact exchange changes smoothly with the distance between electrons, from one value to another, and is half-way at 1.3 Å. That distance, set by a range parameter of 0.2 per bohr, is held fixed. Quantum ESPRESSO and Wannier90 tuned the share, and our DFT code gave the bands.", "The share at short range was tuned on a Wannier function of the topmost isolated valence bands (21 per formula unit), the one whose mean level was highest in a first trial. Its centre is at Se, and its spread is 2.37 Å²."], "values": {"band_gap_by_the_optimally_tuned_hybrid_in_eV": 4.06, "excess_of_the_least_direct_gap_over_the_band_gap_by_the_optimally_tuned_hybrid_in_eV": 0, "tuned_share_of_exact_exchange_at_short_range_in_%": 38.4, "spread_of_the_Wannier_function_that_it's_tuned_on_in_Å²": 2.37}, "structure": {"cell": {"a": 7.652, "b": 6.523, "c": 14.704, "beta": 121.17}, "sites": [["Ba", "2a", 0, 0.1444, 0], ["Al", "2a", 0.0739, 0.3452, 0.3184], ["Al", "2a", 0.3296, 0.1345, 0.8209], ["Al", "2a", 0.559, 0.338, 0.3051], ["Al", "2a", 0.5652, 0.4882, 0.0445], ["Se", "2a", 0.0025, -0.0003, 0.2673], ["Se", "2a", 0.2393, 0.394, 0.5025], ["Se", "2a", 0.2402, 0.4791, 0.739], ["Se", "2a", 0.4703, 0.0125, 0.2253], ["Se", "2a", 0.5596, 0.1358, 0.0061], ["Se", "2a", 0.7481, 0.4745, 0.7401], ["Se", "2a", 0.7788, 0.3522, 0.4913]], "relaxed_in": "r²SCAN+rVV10", "starting_structure": "a measured one from the Crystallography Open Database"}, "notes_on_the_results": {"notes": ["At long range the share is 18.8%, the inverse of the electronic permittivity, which by perturbation theory in r²SCAN is 5.33, the mean of the principal values 5.25, 5.28 and 5.45.", "In exact theory, taking an electron out of the highest filled level costs just that level's depth. A solid's bands are too spread out to show whether a hybrid obeys this, so it is asked of the function. In a cell of 48 atoms, with 0.35 eV added for the hole's periodic images, taking the electron out cost 0.19 eV more than the depth at a share of 28%, and 0.03 eV more than the depth at a share of 37%. A straight line through those gives the tuned share, 38.4%. An error of a tenth in the images' term would move that by 1.9 points.", "Band gap in the tuned hybrid, with spin–orbit coupling: 4.06 eV, direct, at the zone-boundary point k = (0, 0.5, 0). Without the coupling the band gap is 4.08 eV. The change that the coupling makes was found on a coarser k-mesh. Here k is in the reciprocal axes of the conventional cell."]}, "run_times": {"this_calculation": ["Our DFT code, r²SCAN DFPT permittivity and Born charges with their ground state (24 atoms, 24 k-points, further k-points of its own for the field's response): 69 s on 16 vCPUs (AMD EPYC).", "pydefect, image-charge correction: 2 s on 4 vCPUs (AMD EPYC).", "Our DFT code, PBE-based global hybrid single point with band energies (24 atoms, 18 k-points, bands at 7 k-points): 3.3 min on 32 vCPUs (AMD EPYC).", "Our DFT code, PBE-based global hybrid single point with band energies (24 atoms, 8 k-points, bands at 5 k-points): 5.4 min on 16 vCPUs (Intel Xeon).", "Our DFT code, range-separated hybrid single point (24 atoms, 18 k-points): 2.2 min on 32 vCPUs (AMD EPYC).", "Our DFT code, range-separated hybrid single point (24 atoms, 8 k-points): 2.2 min on 16 vCPUs (AMD EPYC).", "Our DFT code, r²SCAN+SOC single point with band energies (24 atoms, 12 k-points, with a search for the band edges over many further k-points): 28 s on 16 vCPUs (AMD EPYC).", "Our DFT code, PBE-based global hybrid+SOC single point (24 atoms, 8 k-points): 19 min on 32 vCPUs (Intel Xeon)."]}}